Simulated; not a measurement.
{"formula": "Sr2Ca2Bi2Se", "space_group": "I4/mmm", "property": "effective masses", "method": {"name": "r²SCAN+rVV10 without spin–orbit coupling or phonons, as the bare bands' conductivity masses, averaged over each edge's carriers at 300 K", "program": "The DFT code and BoltzTraP2 26.3.1", "known_error": "In our tests on two lead chalcogenides, of whose gaps spin–orbit coupling takes much, masses without it were about four times the measured ones or more."}, "notes": ["A carrier's mass is the harmonic mean over directions.", "The distance to the next band is the least at one k-point, among the states within 0.1 eV of the edge.", "The remaining notes are on the crystal's structure and ground state.", "The ground state's two gaps alone don't show whether spin–orbit coupling has inverted the bands.", "Without spin–orbit coupling, the gap in r²SCAN+rVV10 of a compound of Pb, Bi or Po can be far wider than the real one, as it is in PbTe and Bi₂Te₃.", "With spin–orbit coupling a gap in r²SCAN+rVV10 is usually too narrow, unless the bands are inverted, so it needn't be nearer the real one than the gap without."], "caution": "Some of these results are doubtful; see the notes after them.", "values": {"electron_mass_mₑ": 0.15, "electron_masses_by_direction_mₑ": {"in the ab plane": 0.14, "along c": 0.18}, "electron_density_of_states_mass_mₑ": 0.14, "effective_density_of_conduction_states_at_300_K_per_cm3": 1.4e+18, "conduction_bottom_at": "Γ", "distance_to_the_next_conduction_band_eV": 0.26, "hole_mass_mₑ": 0.4, "hole_masses_by_direction_mₑ": {"in the ab plane": 1.2, "along c": 0.17}, "hole_density_of_states_mass_mₑ": 0.8, "effective_density_of_valence_states_at_300_K_per_cm3": 1.8e+19, "valence_top_at": "Γ", "distance_to_the_next_valence_band_eV": 0.11}, "structure": {"cell": {"a": 5.328, "c": 17.425}, "sites": [["Sr", "4e", 0, 0, 0.1771], ["Ca", "4c", 0, 0.5, 0], ["Bi", "4e", 0, 0, 0.3696], ["Se", "2a", 0, 0, 0]], "relaxed_in": "r²SCAN+rVV10", "starting_structure": "a calculated one from the Alexandria database"}, "ground_state": {"method": "r²SCAN+rVV10", "program": "dft", "energy_above_hull_meV_per_atom": 77, "magnetic_order": "none"}, "notes_on_the_results": {"notes": ["Spin–orbit coupling, which is left out, takes much of HSE06's gap, so the real masses may be far from these, and even several times lighter.", "Spin–orbit coupling may invert these bands, which would make these masses false."]}, "run_times": {"this_property": ["r²SCAN+rVV10 single point with band energies, 2 runs (7 atoms, 100 k-points): 21 s (bands at 66 k-points) and 24 s (bands at 30 k-points) on 4 vCPUs (Intel Xeon).", "r²SCAN+rVV10 single point with band energies, 4 runs (7 atoms, 100 k-points): from 7 s to 20 s (both of those: bands at 320 k-points) on 16 vCPUs, summing to 45 s.", "BoltzTraP2, band interpolation and Boltzmann transport (7 atoms, 6 bands, 343 irreducible k-points): 8 s on 4 vCPUs (AMD EPYC).", "Together these used 16 vCPU-minutes."]}}